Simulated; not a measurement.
{"formula": "Ba2TaNb4O9", "space_group": "P4/mmm", "property": "orbital make-up of the electronic states", "method": {"name": "r²SCAN, with Löwdin's projections of the states", "program": "our DFT code", "known_error": "In our tests on 61 crystals, our DFT code and VASP agreed within 0.05 eV on a centre and 1 point on a share nine times in ten, but another choice of orbitals often changes a share by 10 to 60% of itself, and typically moves a centre by 0.1 eV, or by 0.3 for an early metal's d and 0.7 for a metal's p."}, "notes": ["Our DFT code projects the states on free atoms' orbitals, made orthogonal by Löwdin's method, and our own script averages over energy, so counts and shares are approximate.", "A shell's centre is the mean energy of the middle 80% of its filled states, over all its element's atoms, and its marks are the means around their 10% and 90% points. Its count includes its share of the bonds, so a formally empty shell has one too.", "What a shell has below the lowest energy that is counted, as in the 2s bands of N, O and F, is left out, so its count can be short.", "Energies are from the Fermi level, and states are counted down to −12 eV, or −17 for Ba 5p. A shell may have gaps between its marks, so its centre is a mean and needn't be a level. Weight in a distant band can pull a mark far out, and the centre too.", "Densities of states are of both spins, and are converged to about 5%, except beside narrow peaks and in dips. Those at the Fermi level are averaged over about 0.1 eV, so beside a steep edge they take in its tail.", "The rest of the states lies in shells that aren't named, such as most elements' outer s, or in no orbital, as between the atoms. Most metals' empty p shells aren't projected on, so their neighbours' counts and shares take in part of that weight.", "The empty d shell of Ba is projected on for the shares, and not for the counts.", "The d shell of Ba is wide enough to take in part of the neighbours' states, so its weight at the Fermi level can be too high.", "These states are calculated without spin–orbit coupling, which would split Ba 5p and Ta 5d."], "structure": {"cell": {"a": 4.176, "c": 12.268}, "sites": [["Ba", "2g", 0, 0, 0.172], ["Ta", "1c", 0.5, 0.5, 0], ["Nb", "2e", 0, 0.5, 0.5], ["Nb", "2h", 0.5, 0.5, 0.3381], ["O", "1b", 0, 0, 0.5], ["O", "2f", 0, 0.5, 0], ["O", "2h", 0.5, 0.5, 0.1593], ["O", "4i", 0, 0.5, 0.3274]], "relaxed_in": "r²SCAN", "starting_structure": "a calculated one, made by putting other elements into a structure from the Materials Project or the Crystallography Open Database and relaxing it with the learned potential PET-OMat"}, "values": {"filled_shells": {"Ba 5p": {"electrons_per_atom": 5.9, "centre_eV": -14.03, "lower_mark_eV": -14.2, "upper_mark_eV": -12.7}, "Ta 5d": {"electrons_per_atom": 2.6, "centre_eV": -6.31, "lower_mark_eV": -8.0, "upper_mark_eV": -1.2}, "Nb 4d": {"electrons_per_atom": 3.5, "centre_eV": -3.65, "lower_mark_eV": -7.8, "upper_mark_eV": -0.6}, "O 2p": {"electrons_per_atom": 4.9, "centre_eV": -6.04, "lower_mark_eV": -7.9, "upper_mark_eV": -4.4}}, "states_at_the_fermi_level_per_eV_per_atom": 0.14, "mean_states_per_eV_per_atom_in_ranges_from_the_fermi_level": {"−1.5 to 0 eV": 0.19, "−0.3 to 0 eV": 0.14, "0 to 0.3 eV": 0.15, "0 to 1.5 eV": 0.41}, "shares_at_the_fermi_level_percent": {"Nb 4d": 67, "Ta 5d": 18, "O 2p": 11, "Ba 5d": 2, "the rest": 3}, "states_at_the_fermi_level_per_eV_per_atom_of_its_element": {"Ba 5d": 0.021, "Ta 5d": 0.4, "Nb 4d": 0.36, "O 2p": 0.026}}, "ground_state": {"method": "r²SCAN", "program": "our DFT code", "energy_above_hull_meV_per_atom": 0, "magnetic_order": "none"}, "notes_on_the_results": {"notes": ["Within 1.5 eV of the Fermi level the density of states, per eV and atom and averaged over about 0.1 eV, is highest (0.76) at +1.15 eV. Within 1.5 eV of the Fermi level it is lowest (0.10) at −1.40 eV."]}, "run_times": {"this_property": ["Our DFT code, r²SCAN single point with density of states, 2 runs (16 atoms, 243 k-points, 1,536-point k-mesh for the density of states): 25 to 26 s each on 16 vCPUs (AMD EPYC).", "Of these, the runs added for the analysis of the shells (methods run: r²SCAN) used 6.9 vCPU-minutes.", "Of these, the runs added for the analysis of the Fermi level (methods run: r²SCAN) used 6.7 vCPU-minutes.", "A calculation may also rest on runs that weren't added for it."]}}